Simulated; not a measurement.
{"formula": "Cr2Rh9Zn", "space_group": "P4/mmm", "property": "altermagnetism and spin splitting", "method": {"name": "r²SCAN", "program": "dft", "known_error": "Its classing of a given order agreed with a second analysis for all 137 antiferromagnets in our tests, so it is as sure as the calculated order and structure."}, "notes": ["The remaining notes are on the crystal's structure and ground state.", "r²SCAN puts the magnetic metals Cr, Fe and Co too low in energy beside many of their compounds, so one that has been made can seem unstable, most of all where that element is among its competing phases.", "r²SCAN can give a metal moments that are too large, or that the real one lacks, and can choose the wrong order."], "values": {"is_altermagnet": false, "largest_spin_moment_within_a_sphere_μB": 2.63}, "structure": {"cell": {"a": 3.783, "c": 11.383}, "sites": [["Cr", "2g", 0, 0, 0.3305], ["Rh", "1c", 0.5, 0.5, 0], ["Rh", "2e", 0, 0.5, 0.5], ["Rh", "2h", 0.5, 0.5, 0.3352], ["Rh", "4i", 0, 0.5, 0.1698], ["Zn", "1a", 0, 0, 0]], "relaxed_in": "r²SCAN", "starting_structure": "a calculated one from the Alexandria database"}, "ground_state": {"method": "r²SCAN", "program": "dft", "energy_above_hull_meV_per_atom": 23, "magnetic_order": "antiferromagnetic"}, "notes_on_the_results": {"notes": ["In the calculated order, spins are opposed in all of the Cr–Cr pairs at 3.78 Å and in all at 3.86 Å. The real crystal's pattern can be another.", "It isn't an altermagnet, since a translation takes one spin's atoms to the other's, which makes the two spins' bands the same at every k-point. None of the orders that were searched is one."]}}